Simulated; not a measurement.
{"formula": "Y2CrRuO7", "space_group": "Imma", "property": "orbital make-up of the electronic states", "method": {"name": "r²SCAN+U (U = 1 eV on Cr), with Löwdin's projections of the states", "program": "our DFT code", "known_error": "In our tests on eleven compounds of Cr to Ni, VASP's U, which acts on other orbitals than our DFT code's, gave the d states 1 to 9 points more of the valence edge, in one made the lowest empty state another band's, and moved the d states' centre up by up to 0.4 eV and the anion's p down by up to 0.6 in the five where those were compared, while another choice of orbitals often changes a share by 10 to 60% of itself."}, "notes": ["Our DFT code projects the states on free atoms' orbitals, made orthogonal by Löwdin's method, and our own script averages over energy, so counts and shares are approximate.", "A shell's centre is the mean energy of the middle 80% of its filled states, over all its element's atoms, and its marks are the means around their 10% and 90% points. Its count includes its share of the bonds, so a formally empty shell has one too.", "What a shell has below the lowest energy that is counted, as in the 2s bands of N, O and F, is left out, so its count can be short.", "Energies are from the Fermi level, and states are counted down to −12 eV. A shell may have gaps between its marks, so its centre is a mean and needn't be a level. Weight in a distant band can pull a mark far out, and the centre too.", "The U lowers the filled states of the shell that it acts on and raises the empty ones, so these figures depend on its size.", "Densities of states are of both spins, and are converged to about 5%, except beside narrow peaks and in dips. Those at the Fermi level are averaged over about 0.1 eV, so beside a steep edge they take in its tail.", "The rest of the states lies in shells that aren't named, such as most elements' outer s, or in no orbital, as between the atoms. Most metals' empty p shells aren't projected on, so their neighbours' counts and shares take in part of that weight.", "The d shell of Y is wide enough to take in part of the neighbours' states, so its weight in the filled states and at the Fermi level can be too high.", "The remaining notes are on the crystal's structure and ground state.", "r²SCAN+U can choose the wrong magnetic order, or give one to a crystal that really has none."], "caution": "The crystal's structure or ground state is in some doubt; see the notes after the results.", "structure": {"cell": {"a": 7.116, "b": 7.151, "c": 10.088}, "sites": [["Y", "4a", 0, 0, 0], ["Y", "4c", 0.25, 0.25, 0.25], ["Cr", "4d", 0.25, 0.25, 0.75], ["Ru", "4b", 0, 0, 0.5], ["O", "4e", 0, 0.25, 0.1268], ["O", "4e", 0, 0.25, 0.4184], ["O", "4e", 0, 0.25, 0.836], ["O", "16j", 0.2033, 0.0417, 0.6252]], "relaxed_in": "r²SCAN+U (U = 1 eV on Cr)", "starting_structure": "a guess, made by putting other elements into another crystal's structure, and relaxing or resizing it with learned potentials"}, "values": {"filled_shells": {"Y 4d": {"electrons_per_atom": 1.1, "centre_eV": -4.3, "lower_mark_eV": -6.2, "upper_mark_eV": -2.1}, "Cr 3d": {"electrons_per_atom": 4.0, "centre_eV": -2.5, "lower_mark_eV": -5.5, "upper_mark_eV": -0.5}, "Ru 4d": {"electrons_per_atom": 5.6, "centre_eV": -4.84, "lower_mark_eV": -7.2, "upper_mark_eV": -1.2}, "O 2p": {"electrons_per_atom": 4.9, "centre_eV": -3.82, "lower_mark_eV": -6.3, "upper_mark_eV": -1.8}}, "states_at_the_fermi_level_per_eV_per_atom": 0.16, "mean_states_per_eV_per_atom_in_ranges_from_the_fermi_level": {"−1.5 to 0 eV": 0.29, "−0.3 to 0 eV": 0.12, "0 to 0.3 eV": 0.24, "0 to 1.5 eV": 0.18}, "shares_at_the_fermi_level_percent": {"Ru 4d": 37, "O 2p": 29, "Cr 3d": 28, "Y 4d": 2, "the rest": 4}, "states_at_the_fermi_level_per_eV_per_atom_of_its_element": {"Y 4d": 0.02, "Cr 3d": 0.51, "Ru 4d": 0.67, "O 2p": 0.076}}, "ground_state": {"method": "r²SCAN+U", "program": "our DFT code", "energy_above_hull_meV_per_atom": 0, "magnetic_order": "ferrimagnetic"}, "notes_on_the_results": {"notes": ["Within 1.5 eV of the Fermi level the density of states, per eV and atom and averaged over about 0.1 eV, is highest (0.56) at −0.85 eV. It stays above half of that from −1.23 to −0.63 eV. Unaveraged, it is under 0.002, as in a gap or a very light band, from about +1.32 to +1.62 eV.", "The remaining notes are on the crystal's structure and ground state.", "The electrons with a U may settle in several states, and this is the lowest that a search found in this cell.", "The crystal comes out as a metal with its U, which suits insulators: a U favours moments, and an order of charges or orbitals that would open a gap can be missed.", "The ground state leaves out spin–orbit coupling, which is strong on Ru, and can change or remove the moments, and with them the order and any gap."]}, "run_times": {"this_property": ["Our DFT code, r²SCAN+U single point with density of states (22 atoms, 6×6×6 k-mesh, 12×12×12 k-mesh for the density of states, spin-polarised): 2.0 min on 16 vCPUs (AMD EPYC)."]}}